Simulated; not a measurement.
{"material": "amorphous Sn₀.₆Nb₀.₄O₂.₂ on monolayer WS₂", "family": "amorphous insulators on monolayer channels", "design": {"channel": "WS2", "host": "Sn", "guest": "Nb", "share": 0.4, "nitrogen": 0}, "what": "one periodic stack of amorphous Sn₀.₆Nb₀.₄O₂.₂ and monolayer WS₂, with two interfaces", "formula": "Nb14Sn21W12H8O81S24", "method": "A stack is periodic, with one perfect trigonal prismatic sheet of 12 formula units between the two faces of a film of the insulator. The film was melted and quenched alone by the learned potential PET-MAD, with every mass set to 25 u, and four hydrogens on each face, which extra anions balance (two H₂O in an oxide). Restraints kept it within 21 Å, the anions apart, and each hydrogen on an anion near its face. That potential, with D3's dispersion, laid the sheet on the film and set the stack's height. Then r²SCAN+rVV10 relaxed its atoms for up to about eight steps at Γ, and r²SCAN at one other k-point lined up the sheet and the film's middle by the potentials at their atoms. The insulator's edges are medians over 6 cells of the glass alone, which PET-MAD quenched and r²SCAN relaxed. They are from PBE0 with 1/ε∞ of exact exchange, in one snapshot of PET-MAD's zero-point and 300 K vibrations. The sheet is cut from the 2H crystal, as r²SCAN+rVV10 relaxes that. Its edges are the free sheet's in HSE06, each moved as spin–orbit coupling moves r²SCAN's. The code is our DFT code, but for the crystal, the spin–orbit shifts and the glass's ε∞, which are VASP's.", "check_against_measurements": {"summary": "This method failed its check, against 20 barriers for holes by photoemission on MoS₂ and WS₂ of one or more layers. A change of insulator was 1.31 eV off (root mean square), where 0.5 was allowed and predicting no change gives 1.28. The values were 1.0 eV off, and the worst, one each of TiO₂ and ZnO, 2.5 eV. Three changes of channel on silica were 0.95 eV off, against 0.57. Six conduction edges by internal photoemission were from 0.4 eV too low to 1.4 eV too high. These figures are from before hydrogen was tethered to the anions in the melt. The channel's gap, which the barrier for electrons subtracts, is unchecked, as are the density, the permittivity and the bonds.", "properties": {}}, "caveats": ["The barriers rest on the dipoles of the film's faces, which the potential and the assumed amount of hydrogen set, and the standard errors leave that out. The potential feels no long-range field, and nothing keeps a film unpolarised. So a stack's barriers are for the film's middle, between faces whose own can differ by 2 eV. An insulator that is grown on a sheet may meet it quite differently, and its screening of the sheet's gap isn't included.", "A stack has a gap if r²SCAN gives it over 0.3 eV at its one k-point. The others are averaged in, and the mean is unsound if they are the majority.", "By our own rule, a cell is partly crystallised if its cations' strongest Bragg peak is over half a perfect crystal's. Glassy ones have 0.15 to 0.4 of it, and some lie between.", "The hybrid's gaps of these glasses can miss those of real films by about 2 eV either way. Silica's is 9.9 eV against a measured 8.9 (Afanas'ev and Stesmans, 2000).", "The quick quench leaves defects in some films, such as molecules of water, or silicon with under four anions."], "this_stack": {"electron_barrier_ev": -0.831, "hole_barrier_ev": 3.065, "r2scan_gap_at_one_k_point_ev": 1.315}, "mean_of_all_stacks": {"electron_barrier_ev": -0.591, "hole_barrier_ev": 2.825, "percent_with_a_gap": 87.5}, "partly_crystallised": false, "strongest_bragg_peak_of_the_cations": 0.219, "closest_pair_across_without_hydrogen": {"atoms": "S–O", "angstrom": 2.77}, "hydrogens_on_no_anion": 0, "oxygens_with_two_or_more_hydrogens": 0, "quench_ps": 15.0, "structure_from_learned_potential": {"lattice_angstrom": [[10.97, 0.0, 0.0], [-5.485, 9.5, 0.0], [0.0, 0.0, 25.739]], "sites_fractional": [["W", 0.1588, 0.6578, 0.0635], ["S", 0.8246, 0.3249, 0.0027], ["S", 0.8258, 0.3235, 0.1243], ["W", 0.3251, 0.9911, 0.0635], ["S", 0.9913, 0.6573, 0.0037], ["S", 0.9928, 0.6582, 0.1247], ["W", 0.1585, 0.1579, 0.0632], ["S", 0.8261, 0.8247, 0.0029], ["S", 0.8252, 0.8254, 0.1244], ["W", 0.326, 0.4907, 0.0628], ["S", 0.9918, 0.157, 0.0023], ["S", 0.9928, 0.1587, 0.1237], ["W", 0.4924, 0.825, 0.0637], ["S", 0.159, 0.4917, 0.0023], ["S", 0.1576, 0.4886, 0.1225], ["W", 0.4919, 0.3243, 0.063], ["S", 0.1583, 0.9918, 0.0037], ["S", 0.1591, 0.9922, 0.1245], ["W", 0.6589, 0.6581, 0.0635], ["S", 0.3254, 0.3241, 0.0021], ["S", 0.3243, 0.3232, 0.123], ["W", 0.8253, 0.9914, 0.0636], ["S", 0.4926, 0.6586, 0.0027], ["S", 0.4922, 0.6584, 0.1237], ["W", 0.6585, 0.1577, 0.0635], ["S", 0.3257, 0.8242, 0.0032], ["S", 0.3254, 0.8251, 0.1241], ["W", 0.8247, 0.4903, 0.0641], ["S", 0.4911, 0.1569, 0.0026], ["S", 0.4914, 0.1581, 0.124], ["W", 0.9921, 0.8247, 0.0639], ["S", 0.6592, 0.4918, 0.0029], ["S", 0.6572, 0.491, 0.1243], ["W", 0.9909, 0.3233, 0.0627], ["S", 0.6585, 0.9907, 0.0028], ["S", 0.6594, 0.992, 0.1244], ["O", 0.1311, 0.379, 0.3962], ["O", 0.5935, 0.4965, 0.7991], ["O", 0.3563, 0.5767, 0.3162], ["Sn", 0.307, 0.1404, 0.2974], ["O", 0.6728, 0.6585, 0.2603], ["Sn", 0.3625, 0.6495, 0.723], ["O", 0.7459, 0.8362, 0.7736], ["O", 0.6289, 0.0601, 0.3275], ["O", 0.8183, 0.49, 0.5529], ["O", 0.1716, 0.6116, 0.4694], ["Sn", 0.0658, 0.2038, 0.2749], ["O", 0.7765, 0.0417, 0.4268], ["O", 0.0564, 0.7864, 0.6308], ["O", 0.1725, 0.9682, 0.7394], ["O", 0.8914, 0.7231, 0.3497], ["O", 0.1526, 0.8436, 0.9184], ["Sn", 0.9695, 0.9067, 0.7698], ["Sn", 0.523, 0.0172, 0.6714], ["Sn", 0.6159, 0.0162, 0.4675], ["O", 0.3262, 0.5267, 0.6552], ["O", 0.8696, 0.3007, 0.3829], ["O", 0.8324, 0.7562, 0.5667], ["O", 0.6008, 0.1829, 0.4313], ["Nb", 0.8576, 0.7245, 0.6377], ["O", 0.4142, 0.6687, 0.8043], ["O", 0.3713, 0.5423, 0.5179], ["Nb", 0.9551, 0.1769, 0.4031], ["Sn", 0.1418, 0.7941, 0.7028], ["Sn", 0.1769, 0.5761, 0.2924], ["O", 0.6066, 0.8422, 0.5103], ["Sn", 0.595, 0.6709, 0.8133], ["Sn", 0.2055, 0.7715, 0.585], ["O", 0.2909, 0.6309, 0.223], ["O", 0.3972, 0.6037, 0.4204], ["Sn", 0.4145, 0.1826, 0.4328], ["O", 0.4186, 0.0801, 0.2536], ["Nb", 0.2144, 0.5012, 0.8295], ["O", 0.4572, 0.3635, 0.6969], ["O", 0.932, 0.7522, 0.7149], ["O", 0.7328, 0.4061, 0.3113], ["O", 0.8078, 0.8634, 0.6513], ["O", 0.0099, 0.0699, 0.8181], ["O", 0.4311, 0.8695, 0.4459], ["O", 0.2236, 0.2143, 0.7566], ["O", 0.4564, 0.2425, 0.5104], ["Nb", 0.3592, 0.4569, 0.3767], ["Sn", 0.6711, 0.2411, 0.3557], ["Nb", 0.0191, 0.1855, 0.5312], ["Sn", 0.8144, 0.3136, 0.5414], ["O", 0.5546, 0.168, 0.622], ["O", 0.9361, 0.8213, 0.4683], ["O", 0.0831, 0.6018, 0.3586], ["O", 0.9493, 0.3095, 0.4857], ["O", 0.2395, 0.006, 0.4455], ["O", 0.6574, 0.5629, 0.4883], ["Nb", 0.1598, 0.7982, 0.8547], ["O", 0.105, 0.5816, 0.6185], ["O", 0.6464, 0.7255, 0.8857], ["O", 0.8921, 0.0932, 0.2332], ["Nb", 0.36, 0.6916, 0.4836], ["O", 0.3569, 0.7617, 0.5503], ["O", 0.8571, 0.0243, 0.5534], ["Sn", 0.1265, 0.4176, 0.6239], ["Nb", 0.7166, 0.9171, 0.7058], ["Sn", 0.4624, 0.4334, 0.5125], ["O", 0.1927, 0.6708, 0.74], ["O", 0.2497, 0.4533, 0.7574], ["O", 0.2796, 0.9701, 0.5523], ["Nb", 0.07, 0.2467, 0.7529], ["Nb", 0.5097, 0.518, 0.6496], ["Sn", 0.7203, 0.5764, 0.3185], ["O", 0.063, 0.7447, 0.5269], ["O", 0.3774, 0.3456, 0.4384], ["O", 0.6528, 0.127, 0.5312], ["O", 0.7065, 0.5502, 0.6519], ["Nb", 0.3329, 0.1666, 0.7125], ["O", 0.0633, 0.3805, 0.2712], ["O", 0.2829, 0.7952, 0.3065], ["O", 0.6163, 0.9135, 0.6267], ["O", 0.5429, 0.5091, 0.3578], ["O", 0.0467, 0.3097, 0.6893], ["O", 0.4569, 0.1032, 0.7289], ["O", 0.1752, 0.3152, 0.5702], ["O", 0.0535, 0.1504, 0.4597], ["Nb", 0.6876, 0.8472, 0.5736], ["O", 0.8838, 0.5328, 0.4479], ["O", 0.558, 0.6613, 0.7046], ["O", 0.9712, 0.1037, 0.3426], ["O", 0.2777, 0.4388, 0.8776], ["O", 0.1504, 0.6196, 0.8594], ["O", 0.0328, 0.6466, 0.2635], ["Sn", 0.0229, 0.4755, 0.4226], ["O", 0.0019, 0.7922, 0.8229], ["O", 0.3161, 0.8694, 0.6538], ["O", 0.4582, 0.2005, 0.3559], ["O", 0.0334, 0.3314, 0.8095], ["O", 0.5553, 0.8489, 0.2467], ["Sn", 0.3977, 0.162, 0.5836], ["O", 0.5104, 0.8607, 0.7215], ["O", 0.2686, 0.12, 0.6457], ["Nb", 0.8482, 0.6307, 0.4986], ["O", 0.1842, 0.1395, 0.2406], ["O", 0.4047, 0.4554, 0.2206], ["O", 0.1704, 0.976, 0.3385], ["O", 0.93, 0.0437, 0.7263], ["O", 0.1118, 0.0688, 0.5423], ["O", 0.259, 0.2846, 0.33], ["O", 0.9375, 0.2801, 0.5871], ["O", 0.3343, 0.9388, 0.8293], ["O", 0.5728, 0.654, 0.5934], ["Sn", 0.0845, 0.7769, 0.3294], ["Sn", 0.4854, 0.6451, 0.2522], ["O", 0.4502, 0.3745, 0.5902], ["Sn", 0.4701, 0.9462, 0.2816], ["O", 0.7241, 0.0865, 0.7023], ["Nb", 0.1133, 0.9331, 0.5003], ["H", 0.4808, 0.4397, 0.2111], ["H", 0.8174, 0.0215, 0.254], ["H", 0.2446, 0.5487, 0.2008], ["H", 0.0577, 0.6905, 0.2296], ["H", 0.7458, 0.7635, 0.8913], ["H", 0.0794, 0.0936, 0.8449], ["H", 0.5673, 0.4678, 0.7634], ["H", 0.4013, 0.9997, 0.8036]]}, "structure_after_r2scan": {"lattice_angstrom": [[10.97, 0.0, 0.0], [-5.485, 9.5, 0.0], [0.0, 0.0, 25.739]], "sites_fractional": [["W", 0.1582, 0.661, 0.0657], ["S", 0.8229, 0.3268, 0.0045], ["S", 0.8243, 0.3256, 0.1268], ["W", 0.3241, 0.9936, 0.0658], ["S", 0.9902, 0.6597, 0.0054], ["S", 0.9919, 0.6606, 0.1271], ["W", 0.1576, 0.1604, 0.0657], ["S", 0.8248, 0.8267, 0.0051], ["S", 0.8251, 0.8278, 0.1274], ["W", 0.325, 0.4929, 0.0655], ["S", 0.9903, 0.1587, 0.0042], ["S", 0.9916, 0.1609, 0.1264], ["W", 0.4915, 0.8275, 0.0667], ["S", 0.1581, 0.4938, 0.0044], ["S", 0.1546, 0.4901, 0.1246], ["W", 0.4905, 0.3264, 0.0657], ["S", 0.1574, 0.9946, 0.0054], ["S", 0.1581, 0.9944, 0.1271], ["W", 0.6587, 0.6606, 0.0663], ["S", 0.3245, 0.3268, 0.0043], ["S", 0.3231, 0.3253, 0.1263], ["W", 0.8244, 0.9935, 0.0661], ["S", 0.492, 0.6611, 0.0053], ["S", 0.4923, 0.6601, 0.1272], ["W", 0.6574, 0.16, 0.0658], ["S", 0.3258, 0.8272, 0.0051], ["S", 0.3242, 0.828, 0.1271], ["W", 0.8243, 0.4929, 0.0663], ["S", 0.4905, 0.1598, 0.0047], ["S", 0.4908, 0.1603, 0.1267], ["W", 0.9914, 0.8274, 0.0662], ["S", 0.6583, 0.494, 0.0052], ["S", 0.6572, 0.4926, 0.1271], ["W", 0.9892, 0.325, 0.0648], ["S", 0.6572, 0.9928, 0.0051], ["S", 0.6587, 0.9949, 0.1272], ["O", 0.1286, 0.3767, 0.3968], ["O", 0.5924, 0.4923, 0.7972], ["O", 0.3642, 0.5809, 0.3149], ["Sn", 0.3128, 0.1499, 0.2952], ["O", 0.6881, 0.6824, 0.2633], ["Sn", 0.3618, 0.647, 0.7235], ["O", 0.7444, 0.8303, 0.7717], ["O", 0.6281, 0.0615, 0.3263], ["O", 0.8227, 0.4914, 0.5517], ["O", 0.1667, 0.6078, 0.4696], ["Sn", 0.0594, 0.2011, 0.276], ["O", 0.7762, 0.0423, 0.4262], ["O", 0.0558, 0.7895, 0.6285], ["O", 0.1687, 0.9638, 0.7365], ["O", 0.9012, 0.7247, 0.3489], ["O", 0.153, 0.8477, 0.9171], ["Sn", 0.9676, 0.903, 0.7684], ["Sn", 0.5199, 0.0125, 0.6691], ["Sn", 0.6151, 0.0154, 0.4666], ["O", 0.3222, 0.5252, 0.6556], ["O", 0.8684, 0.3003, 0.3837], ["O", 0.83, 0.7556, 0.5658], ["O", 0.5987, 0.1806, 0.4302], ["Nb", 0.8565, 0.7234, 0.6368], ["O", 0.4177, 0.6687, 0.8036], ["O", 0.369, 0.5398, 0.5166], ["Nb", 0.9582, 0.1779, 0.4047], ["Sn", 0.1392, 0.7901, 0.7002], ["Sn", 0.1842, 0.5794, 0.2905], ["O", 0.6066, 0.842, 0.5095], ["Sn", 0.596, 0.6664, 0.8133], ["Sn", 0.2023, 0.7694, 0.5828], ["O", 0.2975, 0.6233, 0.2219], ["O", 0.3937, 0.604, 0.4193], ["Sn", 0.414, 0.1826, 0.4312], ["O", 0.4252, 0.0897, 0.252], ["Nb", 0.2174, 0.5019, 0.8308], ["O", 0.4554, 0.3589, 0.6947], ["O", 0.9301, 0.7466, 0.7131], ["O", 0.737, 0.4109, 0.3119], ["O", 0.8062, 0.8607, 0.6504], ["O", 0.0083, 0.0684, 0.8156], ["O", 0.429, 0.8691, 0.4461], ["O", 0.2228, 0.2123, 0.7545], ["O", 0.4554, 0.241, 0.509], ["Nb", 0.367, 0.4612, 0.374], ["Sn", 0.6724, 0.2427, 0.3547], ["Nb", 0.0194, 0.1858, 0.5327], ["Sn", 0.8136, 0.3124, 0.5403], ["O", 0.5473, 0.1625, 0.6198], ["O", 0.9326, 0.8237, 0.4687], ["O", 0.094, 0.6077, 0.3575], ["O", 0.9497, 0.3065, 0.4863], ["O", 0.237, 0.0072, 0.4443], ["O", 0.6571, 0.5609, 0.4884], ["Nb", 0.1596, 0.8003, 0.8541], ["O", 0.1018, 0.5828, 0.6197], ["O", 0.6544, 0.7222, 0.8845], ["O", 0.8826, 0.0951, 0.2367], ["Nb", 0.3562, 0.6884, 0.482], ["O", 0.3534, 0.7561, 0.5499], ["O", 0.859, 0.0233, 0.5542], ["Sn", 0.1202, 0.4166, 0.626], ["Nb", 0.7164, 0.9164, 0.705], ["Sn", 0.4616, 0.4324, 0.5111], ["O", 0.1946, 0.6733, 0.7391], ["O", 0.249, 0.4515, 0.758], ["O", 0.2773, 0.967, 0.5499], ["Nb", 0.0703, 0.2464, 0.7542], ["Nb", 0.5057, 0.5141, 0.6488], ["Sn", 0.7269, 0.5831, 0.3172], ["O", 0.0607, 0.7467, 0.5248], ["O", 0.3811, 0.348, 0.4369], ["O", 0.6517, 0.1262, 0.5303], ["O", 0.7027, 0.5498, 0.6506], ["Nb", 0.3294, 0.1616, 0.7108], ["O", 0.0653, 0.3817, 0.2737], ["O", 0.2892, 0.799, 0.303], ["O", 0.6164, 0.9119, 0.6259], ["O", 0.5525, 0.5166, 0.3591], ["O", 0.0402, 0.3097, 0.6913], ["O", 0.4524, 0.0962, 0.7265], ["O", 0.1728, 0.3185, 0.5721], ["O", 0.0527, 0.1455, 0.4614], ["Nb", 0.6863, 0.843, 0.5725], ["O", 0.8841, 0.5339, 0.4458], ["O", 0.5556, 0.6585, 0.703], ["O", 0.9754, 0.1028, 0.3448], ["O", 0.2855, 0.443, 0.878], ["O", 0.1572, 0.6243, 0.8587], ["O", 0.0379, 0.6468, 0.2621], ["Sn", 0.0239, 0.4778, 0.4197], ["O", 0.9991, 0.7905, 0.8213], ["O", 0.3134, 0.8658, 0.6515], ["O", 0.4622, 0.2077, 0.3548], ["O", 0.0363, 0.3289, 0.8116], ["O", 0.5568, 0.8496, 0.2446], ["Sn", 0.3903, 0.1587, 0.5817], ["O", 0.5077, 0.8575, 0.7199], ["O", 0.2633, 0.116, 0.6442], ["Nb", 0.8497, 0.6316, 0.497], ["O", 0.1799, 0.1411, 0.2414], ["O", 0.4321, 0.4449, 0.2335], ["O", 0.181, 0.9807, 0.3359], ["O", 0.9276, 0.0403, 0.7249], ["O", 0.1228, 0.0771, 0.544], ["O", 0.2626, 0.2883, 0.3313], ["O", 0.9334, 0.2799, 0.5881], ["O", 0.3325, 0.9467, 0.8283], ["O", 0.5699, 0.651, 0.5919], ["Sn", 0.0936, 0.7816, 0.3267], ["Sn", 0.4932, 0.6458, 0.2492], ["O", 0.4453, 0.3719, 0.5886], ["Sn", 0.4749, 0.9518, 0.2773], ["O", 0.72, 0.0839, 0.7016], ["Nb", 0.1117, 0.9382, 0.4994], ["H", 0.4986, 0.4409, 0.2099], ["H", 0.8107, 0.0145, 0.2553], ["H", 0.2453, 0.5465, 0.1974], ["H", 0.054, 0.6839, 0.227], ["H", 0.7428, 0.7266, 0.8924], ["H", 0.0658, 0.0876, 0.8462], ["H", 0.5651, 0.464, 0.7614], ["H", 0.3828, 0.979, 0.7957]]}, "definitions": "The barrier for holes is the channel's valence edge less the insulator's, and that for electrons is the insulator's conduction edge less the channel's. By our own rule, the glass's valence edge passes over one filled level for every 20 anions, which in oxides usually puts it 0.2 to 0.7 eV under the highest, and with nitrogen can put it further. Its conduction edge passes over up to as many empty levels that are spread over fewer than ten atoms.", "run_times": ["r²SCAN and HSE06 on the channel in our DFT code, 2 runs (3 to 12 atoms): 22 to 28 s each on 16 vCPUs (AMD EPYC, Intel Xeon).", "melt, quench and vibrations of the glass with PET-MAD, 6 runs (112 atoms): 1,135 to 2,497 s each on 4 vCPUs (AMD EPYC, Intel Xeon).", "r²SCAN relaxation of the glass in our DFT code, 6 runs (112 atoms): 429 to 969 s each on 16 vCPUs (AMD EPYC, Intel Xeon).", "levels of the glass in our DFT code, once with HSE06 and twice with dielectric-dependent PBE0, 6 runs (112 atoms): 413 to 642 s each on 16 vCPUs (AMD EPYC).", "melt and quench of the film with PET-MAD, 16 runs (124 atoms): 778 to 4,489 s each on 4 vCPUs (AMD EPYC, Intel Xeon).", "relaxation of the sheet on the film with PET-MAD and D3, 16 runs (160 atoms): 489 to 1,109 s each on 4 vCPUs (AMD EPYC).", "r²SCAN+rVV10 relaxation of the stack in our DFT code, 16 runs (160 atoms): 60 to 154 s each on 16 vCPUs (AMD EPYC, Intel Xeon)."]}